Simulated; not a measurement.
{"formula": "Y3In3HfSe8", "space_group": "R-3m", "property": "lattice thermal conductivity", "of": {"temperature_K": 300}, "method": {"name": "the phonons' Boltzmann equation with three-phonon, four-phonon and isotope scattering, and wave-like tunnelling between branches, on forces from r²SCAN+rVV10", "program": "The DFT code, phono3py 4.13 and FourPhonon 1.3, with our own scripts for the force constants", "known_error": "In our test of r²SCAN near 300 K on 7 crystals with such strongly damped phonons, it was typically a factor of 1.4 from the measured value, and mostly too low."}, "notes": ["The crystal is taken as perfectly ordered, and any mixing of its elements on one kind of site, as in a solid solution, would usually lower the conductivity, and greatly if their masses differ widely.", "The conductivity is a mean over directions, for the perfect lattice as it is at 0 K, whether or not that survives to this temperature.", "The force constants were fitted to the forces in 84 randomly displaced supercells, with Born charges found by perturbation theory with r²SCAN.", "The strongest bonds set the cubic forces' share, which says little of a loosely held atom.", "The carriers' medians are weighted by the heat that each mode carries, and that of the free path needn't be the product of the other two. These medians follow whichever modes still carry the heat, so more scattering can raise them.", "Branches are counted from the lowest at each wavevector.", "The phonons' mesh has 441 wavevectors, and a listed mode's share of the heat is that of all its equivalent wavevectors together. The modes nearest Γ also stand for the longer waves that the mesh misses, so their shares, and those of the lowest frequencies, depend on the mesh. The four-phonon rates are sampled at random, so the lifetime and share of a mode that is scattered mostly that way can be far off.", "Tunnelling between branches is in the conductivity, and is left out of the shares of the heat and of the medians.", "An element's sites are numbered in the order in which the structure lists them.", "Wavevectors q are in the reciprocal axes of the conventional cell.", "The values leave out spin–orbit coupling."], "caution": "Some of these results are doubtful; see the notes after them.", "structure": {"cell": {"a": 8.061, "c": 23.005}, "sites": [["Y", "9d", 0.5, 0, 0.5], ["In", "9e", 0.5, 0, 0], ["Hf", "3b", 0, 0, 0.5], ["Se", "6c", 0, 0, 0.2371], ["Se", "18h", 0.1578, 0.8422, 0.5682]], "relaxed_in": "r²SCAN+rVV10", "starting_structure": "a calculated one from the Alexandria database"}, "values": {"conductivity_W_per_m_K": 0.79, "conductivity_by_axis_W_per_m_K": {"a": 0.94, "b": 0.94, "c": 0.48}, "isotopically_pure_conductivity_W_per_m_K": 0.8, "conductivity_in_100_nm_grains_W_per_m_K": 0.7, "conductivity_by_axis_within_one_100_nm_grain_W_per_m_K": {"a": 0.84, "b": 0.84, "c": 0.41}, "frequency_below_which_heat_is_carried_in_100_nm_grains_cm-1": {"50%": 48, "90%": 173}, "percent_of_heat_by_the_lowest_three_branches_in_100_nm_grains": 45, "lattice_thermal_diffusivity_mm2_per_s": 0.56, "isochoric_heat_capacity_MJ_per_m3_K": 1.4, "heat_carriers": {"median_free_path_nm": 5.3, "median_speed_km_per_s": 1.6, "median_lifetime_ps": 3.9, "percent_of_heat_capacity_that_carries_half_the_heat": 1.6}, "frequency_below_which_heat_is_carried_cm-1": {"50%": 33, "90%": 165}, "percent_of_heat_by_frequency_cm-1": {"0 to 20": 25, "20 to 40": 29, "40 to 60": 13, "60 to 80": 5, "80 to 100": 4, "100 to 120": 5, "120 to 140": 4, "140 to 160": 5, "160 to 180": 4, "180 to 200": 4, "over 200": 2}, "percent_of_heat_by_branch": {"1": 22, "2": 21, "3": 10, "4": 1, "5": 1, "6": 2, "7 to 45": 44}, "modes_that_carry_the_most_heat": [{"branch": 2, "at": "q = (1/7, 0, 0)", "equivalent_wavevectors": 6, "frequency_cm-1": 16, "speed_km_per_s": 2.3, "lifetime_ps": 31, "percent_of_heat": 7.2}, {"branch": 1, "at": "q = (0, 1/7, 1/3)", "equivalent_wavevectors": 6, "frequency_cm-1": 15, "speed_km_per_s": 1.9, "lifetime_ps": 49, "percent_of_heat": 6.0}, {"branch": 3, "at": "q = (1/7, 0, 0)", "equivalent_wavevectors": 6, "frequency_cm-1": 26, "speed_km_per_s": 3.6, "lifetime_ps": 7.9, "percent_of_heat": 4.5}, {"branch": 2, "at": "q = (0, 1/7, 1/3)", "equivalent_wavevectors": 6, "frequency_cm-1": 15, "speed_km_per_s": 1.8, "lifetime_ps": 24, "percent_of_heat": 2.6}, {"branch": 3, "at": "q = (0, 0, 1/3)", "equivalent_wavevectors": 2, "frequency_cm-1": 16, "speed_km_per_s": 3.3, "lifetime_ps": 18, "percent_of_heat": 1.9}, {"branch": 1, "at": "q = (1/7, 0, 0)", "equivalent_wavevectors": 6, "frequency_cm-1": 13, "speed_km_per_s": 1.9, "lifetime_ps": 12, "percent_of_heat": 1.9}, {"branch": 1, "at": "q = (1/7, 0, 1/3)", "equivalent_wavevectors": 6, "frequency_cm-1": 18, "speed_km_per_s": 2.0, "lifetime_ps": 14, "percent_of_heat": 1.8}, {"branch": 1, "at": "q = (1/7, 0, 2/3)", "equivalent_wavevectors": 6, "frequency_cm-1": 22, "speed_km_per_s": 1.9, "lifetime_ps": 19, "percent_of_heat": 1.7}], "heat_capacity_weighted_anharmonic_linewidth_percent_of_frequency": 4.4, "that_linewidth_without_four_phonon_scattering_percent": 2.7, "cubic_forces_at_classical_thermal_displacements_percent_of_harmonic": 20, "four_phonon_percent_of_heat_carrying_phonons_scattering": 24, "tunnelling_percent_of_conductivity": 24}, "ground_state": {"method": "r²SCAN+rVV10", "program": "dft", "energy_above_hull_meV_per_atom": 38, "magnetic_order": "none"}, "notes_on_the_results": {"notes": ["The conductivity would be 36% higher without four-phonon scattering, and unchanged in the relaxation-time approximation.", "Our own correction for the longest sound waves, which phono3py's mesh samples poorly, gives 10% of the conductivity.", "The grains' walls are taken to scatter every phonon. The conductivity in grains includes 0.19 W/(m K) of tunnelling, which was calculated again with the walls' scattering added to the modes' widths. The values by axis within one grain include tunnelling.", "Tunnelling isn't calculated again for the mean values without four-phonon scattering and with one isotope of each element, but is held at 0.19 W/(m K).", "By the fitted force constants, the lowest optical mode at Γ is 36 cm⁻¹, moving the atoms mostly perpendicular to c, with 96% of its kinetic energy on In; and the lowest mode of the waves that double the cell, at q = (0, 1/2, 1), is 22 cm⁻¹, with 43% of its kinetic energy on In, 37% on Se (24% on Se2 and 13% on Se1) and 20% on Y. Under 40 cm⁻¹ the fit can be off by tens of cm⁻¹, and can hide a weak instability. A mode can be low because its atoms are heavy, so these shares needn't show which atom is held most loosely.", "At 300 K its phonons are strongly damped. Heat then also shifts their frequencies, which is left out, and can change the value by a third or more.", "A separate calculation of its harmonic spectrum, by frozen waves, found no imaginary mode at its own wavevectors.", "The remaining notes are on the crystal's structure and ground state.", "In r²SCAN+rVV10, a gap as narrow as this crystal's is often half the real one, or less."]}, "run_times": {"this_property": ["Drawing of randomly displaced supercells: 1 s on 4 vCPUs (AMD EPYC).", "r²SCAN+rVV10 single point, 88 runs: from 9 s (45 atoms, 4 k-points) to 58 s (75 atoms, 2×2×2 k-mesh) on 16 vCPUs (AMD EPYC), summing to 32 min.", "r²SCAN DFPT permittivity and Born charges with their ground state (15 atoms, 108 k-points, further k-points of its own for the field's response): 92 s on 16 vCPUs (AMD EPYC).", "phono3py and FourPhonon, phonon Boltzmann transport with three-phonon scattering and randomly sampled four-phonon processes, after a fit of force constants to given forces (15 atoms, 441 three-phonon q-points): 2.4 min on 16 vCPUs (AMD EPYC).", "Together these used 9.6 vCPU-hours."]}}